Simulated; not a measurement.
{"formula": "PbCrO4", "space_group": "P2_1/c", "property": "the gap, split-off energies, and Rashba and valley splittings of an insulator", "method": {"name": "a study of the band edges with spin–orbit coupling, starting from the crystal as relaxed in r²SCAN", "program": "dft", "settings": {"functional": "r2SCAN"}, "run_in": "r²SCAN with spin–orbit coupling", "as_run": ["The DFT code calculated the crystal again in r²SCAN with spin–orbit coupling, self-consistently and with no atom moved."], "in_general": "The DFT code finds the band edges self-consistently with spin–orbit coupling, on the ground state's structure. A Rashba or other linear coefficient is half the slope at which the spins' branches part, from where time reversal joins them. In r²SCAN, split-off energies lie typically 5% under the measurements in Carrier and Wei (arXiv:cond-mat/0403409). One giant Rashba splitting matches Sakano's photoemission (arXiv:1205.3005). The gaps are too narrow. The DFT code gives the levels and spins. Our own scripts take their differences and slopes, and take the crystal field out of a split-off energy by Hopfield's model."}, "notes": ["The DFT code calculated the crystal again in r²SCAN with spin–orbit coupling, self-consistently and with no atom moved.", "The crystal has an inversion, which with time reversal keeps every level twofold, so no band's spins are split."], "values": {"band_gap_with_spin–orbit_coupling_in_r²SCAN_in_eV": 1.99, "split-off_energy_of_the_valence_edge_in_r²SCAN_in_eV": null, "spin_splitting_at_the_valence_edge_in_r²SCAN_in_meV": 0, "linear_coefficient_of_the_valence_edge's_spin_splitting_in_r²SCAN_in_eV_Å": 0, "share_of_Rashba's_pattern_in_the_valence_edge's_spins_in_r²SCAN_in_%": 0, "share_of_the_valence_edge's_spins_on_one_axis_in_r²SCAN_in_%": null, "overall_share_of_the_valence_edge's_spins_on_one_axis_in_r²SCAN_in_%": null, "split-off_energy_of_the_conduction_edge_in_r²SCAN_in_eV": null, "spin_splitting_at_the_conduction_edge_in_r²SCAN_in_meV": 0, "linear_coefficient_of_the_conduction_edge's_spin_splitting_in_r²SCAN_in_eV_Å": 0, "share_of_Rashba's_pattern_in_the_conduction_edge's_spins_in_r²SCAN_in_%": 0, "share_of_the_conduction_edge's_spins_on_one_axis_in_r²SCAN_in_%": null, "overall_share_of_the_conduction_edge's_spins_on_one_axis_in_r²SCAN_in_%": null, "valley_splitting_of_the_valence_edge_in_r²SCAN_in_meV": 0}, "structure": {"cell": {"a": 6.805, "b": 7.437, "c": 8.741, "beta": 127.18}, "sites": [["Pb", "4e", 0.1803, 0.1406, 0.2825], ["Cr", "4e", 0.3206, 0.6649, 0.2013], ["O", "4e", 0.1437, 0.6556, 0.6267], ["O", "4e", 0.1936, 0.509, 0.2486], ["O", "4e", 0.3472, 0.5995, 0.0333], ["O", "4e", 0.3983, 0.2113, 0.1125]], "relaxed_in": "r²SCAN", "starting_structure": "a measured one from the Crystallography Open Database"}, "notes_on_the_results": {"notes": ["Band gap with the coupling: 1.99 eV, indirect, from a point near k = (0.45, 0, −0.29) to the zone-boundary point k = (0.5, 0, 0), against 2.06 eV without it. Here k is in the reciprocal axes of the conventional cell.", "Without the coupling, neither edge is a threefold level that lies clear of the other bands, so no split-off energy is given."]}, "run_times": {"this_calculation": ["r²SCAN+SOC single point with band energies (24 atoms, 36 k-points, with a search for the band edges over many further k-points): 18 min on 16 vCPUs (Intel Xeon)."]}}